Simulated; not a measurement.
{"formula": "MgCuP", "space_group": "F-43m", "property": "band gap", "method": {"name": "HSE06, without phonons or spin–orbit coupling, but for the values that name the coupling", "program": "dft", "known_error": "In our tests on 80 compounds of Cu or Ag, HSE06 missed the measured gap by 0.35 eV on average, and was usually too narrow."}, "caution": "The crystal's structure or ground state is in some doubt; see the notes after the results.", "values": {"band_gap_eV": 1.56, "gap_type": "indirect", "valence_top_at": "Γ", "conduction_bottom_at": "X", "least_direct_gap_eV": 1.78, "least_direct_gap_at": "Γ", "band_gap_with_spin_orbit_eV": 1.54}, "structure": {"cell": {"a": 5.797}, "sites": [["Mg", "4a", 0, 0, 0], ["Cu", "4b", 0.5, 0.5, 0.5], ["P", "4c", 0.25, 0.25, 0.25]], "relaxed_in": "r²SCAN", "starting_structure": "a calculated one from the Alexandria database"}, "ground_state": {"method": "r²SCAN", "program": "dft", "energy_above_hull_meV_per_atom": 57, "band_gap_eV": 1.15, "magnetic_order": "none"}, "notes_on_the_results": {"notes": ["The gap with spin–orbit coupling is HSE06's, less the 0.02 eV that the coupling takes from the gap in r²SCAN on this structure.", "The remaining notes are on the crystal's structure and ground state.", "The crystal lies 57 meV per atom above another structure of this formula, one from the Materials Project in space group Pnma."]}, "run_times": {"this_property": ["HSE06 single point with band energies (3 atoms, 7×7×7 k-mesh, bands at 4 k-points): 9 s on 16 vCPUs (Intel Xeon).", "r²SCAN+SOC single point with band energies (3 atoms, 6×6×6 k-mesh, with a search for the band edges over many further k-points): 7 s on 4 vCPUs (Intel Xeon).", "Together these used 2.9 vCPU-minutes.", "Of these, the runs added for a study of the band edges with spin–orbit coupling (methods run: r²SCAN+SOC) used 28 vCPU-seconds.", "A calculation may also rest on runs that weren't added for it."]}}